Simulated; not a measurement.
{"formula": "Zn3Ga2Se6", "space_group": "R3", "property": "elastic stiffness", "method": {"name": "r²SCAN, from the stresses under strains of about 1% with the atoms relaxed, at 0 K", "program": "dft", "known_error": "In our tests of r²SCAN on semiconductors and insulators without moments, the bulk modulus was typically 6% from the measured one (167 crystals), and the shear modulus 4%, mostly too high (57)."}, "notes": ["The constants are the independent ones, in Voigt's notation, with x along a and y in the plane of a and b.", "The first three moduli are a polycrystal's, as Hill's means of Reuss's and Voigt's bounds, and they give the sound speeds and the Debye temperature. The hydrostatic bulk modulus is a single crystal's, in the limit of zero pressure. The minimum conductivity is Cahill's estimate of what vibrations alone would carry in the same solid fully disordered, at high temperature, and isn't the crystal's.", "An elastically stable crystal can still have unstable vibrations.", "The remaining notes are on the crystal's structure and ground state.", "The gap in r²SCAN is typically 20 to 30% too narrow, by our tests."], "structure": {"cell": {"a": 6.867, "c": 19.353}, "sites": [["Zn", "9b", 0.0062, 0.315, 0], ["Ga", "3a", 0, 0, 0.1646], ["Ga", "3a", 0, 0, 0.5009], ["Se", "3a", 0, 0, 0.2908], ["Se", "3a", 0, 0, 0.6273], ["Se", "3a", 0, 0, 0.9475], ["Se", "9b", 0.0045, 0.3365, 0.4604]], "relaxed_in": "r²SCAN", "starting_structure": "a calculated one, made by putting other elements into a structure from the Materials Project or the Crystallography Open Database and relaxing it with the learned potential PET-OMat"}, "values": {"bulk_modulus_GPa": 46.2, "shear_modulus_GPa": 26.3, "young_modulus_GPa": 66.2, "poisson_ratio": 0.26, "elastically_stable": true, "elastic_constants_GPa": {"C11": 78.0, "C12": 30.7, "C13": 23.0, "C33": 108, "C44": 23.8, "C14": 0.1, "C15": 0.0}, "density_g_per_cm3": 5.1, "hydrostatic_bulk_modulus_GPa": 46.0, "bulk_modulus_bounds_GPa": [46.0, 46.4], "shear_modulus_bounds_GPa": [25.7, 26.8], "universal_anisotropy_index": 0.21, "bulk_over_shear_modulus": 1.76, "young_moduli_along_x_y_z_GPa": [64.0, 64.0, 98.8], "linear_compressibilities_along_x_y_z_per_TPa": [7.96, 7.96, 5.84], "longitudinal_sound_speed_km_per_s": 3.99, "transverse_sound_speed_km_per_s": 2.27, "mean_sound_speed_km_per_s": 2.52, "debye_temperature_K": 260, "minimum_lattice_thermal_conductivity_W_per_m_K": 0.57}, "ground_state": {"method": "r²SCAN", "program": "dft", "energy_above_hull_meV_per_atom": 23, "magnetic_order": "none"}, "run_times": {"this_property": ["r²SCAN relaxation in a fixed cell for the elastic constants, 5 runs (11 atoms, 81 k-points): from 10 s (3 steps) to 33 s (5 steps) on 16 vCPUs (AMD EPYC), summing to 2.1 min."]}}